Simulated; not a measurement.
{"formula": "Na3PdH5", "space_group": "P4/mbm", "property": "spin–orbit splittings at the band edges", "method": {"name": "r²SCAN with spin–orbit coupling", "program": "dft", "known_error": "In our tests on 11 semiconductors with no atom heavier than tellurium, r²SCAN's split-off energies were typically 5% under the measured ones (in Carrier and Wei, arXiv:cond-mat/0403409), while its gaps are usually too narrow, and its spin splittings have had only one test against measurement (Sakano et al., arXiv:1205.3005)."}, "notes": ["The bands, and so the gap, were made self-consistent with spin–orbit coupling, with no atom moved.", "The crystal has an inversion, which with time reversal keeps every level twofold, so no band's spins are split.", "The remaining notes are on the crystal's structure and ground state.", "The gap in r²SCAN is typically 20 to 30% too narrow, by our tests."], "structure": {"cell": {"a": 6.424, "c": 5.296}, "sites": [["Na", "2a", 0, 0, 0], ["Na", "4h", 0.179, 0.679, 0.5], ["Pd", "2d", 0, 0.5, 0], ["H", "2b", 0, 0, 0.5], ["H", "8k", 0.3719, 0.8719, 0.2163]], "relaxed_in": "r²SCAN", "starting_structure": "a guess, made by putting other elements into another crystal's structure, and relaxing or resizing it with learned potentials"}, "values": {"r²SCAN_gap_without_the_coupling_eV": 2.78, "r²SCAN_gap_with_the_coupling_eV": 2.76, "valence_top_at": "Z", "conduction_bottom_at": "Z", "valence_spin_splitting_meV": 0, "valence_spin_splitting_coefficient_α_eV_Å": 0, "conduction_spin_splitting_meV": 0, "conduction_spin_splitting_coefficient_α_eV_Å": 0}, "ground_state": {"method": "r²SCAN", "program": "dft", "energy_above_hull_meV_per_atom": 18, "magnetic_order": "none"}, "notes_on_the_results": {"notes": ["Without the coupling, neither edge is a threefold level that lies clear of the other bands, so no split-off energy is given."]}, "run_times": {"this_property": ["r²SCAN+SOC single point with band energies (18 atoms, 48 k-points, with a search for the band edges over many further k-points): 7 s on 16 vCPUs (Intel Xeon)."]}}